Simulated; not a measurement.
{"formula": "Y3IrO6", "space_group": "R-3", "property": "lattice thermal conductivity", "of": {"temperature_K": 600}, "method": {"name": "the phonons' Boltzmann equation with three-phonon, four-phonon and isotope scattering, and wave-like tunnelling between branches, on forces from r²SCAN", "program": "The DFT code, phono3py 4.13 and FourPhonon 1.3, with our own scripts for the force constants", "known_error": "In our test of r²SCAN near 300 K on 44 crystals that are bonded in three dimensions, it lay typically 13% above single crystals' measured values and 50% above polycrystals', and one in ten was off by a factor of 2."}, "notes": ["The crystal is taken as perfectly ordered, and any mixing of its elements on one kind of site, as in a solid solution, would usually lower the conductivity, and greatly if their masses differ widely.", "The conductivity is a mean over directions, for the perfect lattice as it is at 0 K, whether or not that survives to this temperature.", "The force constants were fitted to the forces in 70 randomly displaced supercells, with Born charges found by perturbation theory with r²SCAN.", "The strongest bonds set the cubic forces' share, which says little of a loosely held atom.", "The carriers' medians are weighted by the heat that each mode carries, and that of the free path needn't be the product of the other two. These medians follow whichever modes still carry the heat, so more scattering can raise them.", "Branches are counted from the lowest at each wavevector.", "The phonons' mesh has 375 wavevectors, and a listed mode's share of the heat is that of all its equivalent wavevectors together. The modes nearest Γ also stand for the longer waves that the mesh misses, so their shares, and those of the lowest frequencies, depend on the mesh.", "Tunnelling between branches is in the conductivity, and is left out of the shares of the heat and of the medians.", "The grains' walls are taken to scatter every phonon. The values by axis within one grain have the bulk crystal's tunnelling.", "An element's sites are numbered in the order in which the structure lists them.", "Wavevectors q are in the reciprocal axes of the conventional cell.", "The values leave out spin–orbit coupling.", "The remaining notes are on the crystal's structure and ground state.", "In our tests on compounds of Rh, Ir, Pd, Pt or Au with oxygen or a halogen, the gap in r²SCAN was typically 30 to 50% narrower than HSE06's, which may itself be too wide.", "With spin–orbit coupling a gap in r²SCAN is usually too narrow, so it needn't be nearer the real one than the gap without."], "structure": {"cell": {"a": 9.669, "c": 9.996}, "sites": [["Y", "18f", 0.0464, 0.267, 0.1865], ["Ir", "3a", 0, 0, 0], ["Ir", "3b", 0, 0, 0.5], ["O", "18f", 0.0305, 0.197, 0.8939], ["O", "18f", 0.0366, 0.2094, 0.4017]], "relaxed_in": "r²SCAN", "starting_structure": "a calculated one from the Alexandria database"}, "values": {"conductivity_W_per_m_K": 4.2, "conductivity_by_axis_W_per_m_K": {"a": 4.6, "b": 4.6, "c": 3.2}, "isotopically_pure_conductivity_W_per_m_K": 4.2, "conductivity_in_100_nm_grains_W_per_m_K": 3.1, "conductivity_by_axis_within_one_100_nm_grain_W_per_m_K": {"a": 3.4, "b": 3.4, "c": 2.5}, "frequency_below_which_heat_is_carried_in_100_nm_grains_cm-1": {"50%": 65, "90%": 178}, "percent_of_heat_by_the_lowest_three_branches_in_100_nm_grains": 66, "lattice_thermal_diffusivity_mm2_per_s": 1.4, "isochoric_heat_capacity_MJ_per_m3_K": 2.88, "heat_carriers": {"median_free_path_nm": 29, "median_speed_km_per_s": 2.9, "median_lifetime_ps": 9.2, "percent_of_heat_capacity_that_carries_half_the_heat": 0.61}, "frequency_below_which_heat_is_carried_cm-1": {"50%": 57, "90%": 150}, "percent_of_heat_by_frequency_cm-1": {"0 to 25": 12, "25 to 50": 25, "50 to 75": 30, "75 to 100": 12, "100 to 125": 6, "125 to 150": 5, "150 to 175": 3, "175 to 200": 2, "200 to 225": 1, "over 225": 5}, "percent_of_heat_by_branch": {"1": 23, "2": 28, "3": 25, "4": 4, "5": 2, "6": 2, "7 to 60": 17}, "modes_that_carry_the_most_heat": [{"branch": 3, "at": "q = (1/5, 0, 0)", "equivalent_wavevectors": 6, "frequency_cm-1": 51, "speed_km_per_s": 6.2, "lifetime_ps": 16, "percent_of_heat": 8.2}, {"branch": 2, "at": "q = (1/5, 0, 0)", "equivalent_wavevectors": 6, "frequency_cm-1": 26, "speed_km_per_s": 3.2, "lifetime_ps": 42, "percent_of_heat": 5.8}, {"branch": 3, "at": "q = (0, 1/5, 1/5)", "equivalent_wavevectors": 6, "frequency_cm-1": 61, "speed_km_per_s": 5.8, "lifetime_ps": 12, "percent_of_heat": 4.2}, {"branch": 1, "at": "q = (1/5, 0, 0)", "equivalent_wavevectors": 6, "frequency_cm-1": 23, "speed_km_per_s": 2.8, "lifetime_ps": 33, "percent_of_heat": 3.5}, {"branch": 3, "at": "q = (1/5, 0, 1/5)", "equivalent_wavevectors": 6, "frequency_cm-1": 60, "speed_km_per_s": 5.7, "lifetime_ps": 9.7, "percent_of_heat": 3.5}, {"branch": 2, "at": "q = (1/5, 0, 1/5)", "equivalent_wavevectors": 6, "frequency_cm-1": 33, "speed_km_per_s": 3.1, "lifetime_ps": 28, "percent_of_heat": 2.9}, {"branch": 2, "at": "q = (0, 1/5, 1/5)", "equivalent_wavevectors": 6, "frequency_cm-1": 33, "speed_km_per_s": 3.1, "lifetime_ps": 21, "percent_of_heat": 2.2}, {"branch": 1, "at": "q = (0, 0, 1/5)", "equivalent_wavevectors": 2, "frequency_cm-1": 20, "speed_km_per_s": 3.0, "lifetime_ps": 58, "percent_of_heat": 2.0}], "heat_capacity_weighted_anharmonic_linewidth_percent_of_frequency": 3.2, "cubic_forces_at_classical_thermal_displacements_percent_of_harmonic": 22, "four_phonon_percent_of_heat_carrying_phonons_scattering": 8, "tunnelling_percent_of_conductivity": 15}, "ground_state": {"method": "r²SCAN", "program": "dft", "energy_above_hull_meV_per_atom": 78, "magnetic_order": "none"}, "notes_on_the_results": {"notes": ["The conductivity would be 8% higher without four-phonon scattering, and unchanged in the relaxation-time approximation.", "Our own correction for the longest sound waves, which phono3py's mesh samples poorly, gives 14% of the conductivity.", "Tunnelling isn't calculated again for the mean values without four-phonon scattering, with one isotope of each element and in grains, but is held at 0.62 W/(m K).", "By the fitted force constants, the lowest optical mode at Γ is 105 cm⁻¹, moving the atoms mostly along c, with 68% of its kinetic energy on Ir (47% on Ir1 and 21% on Ir2), 18% on Y and 14% on O; and the lowest mode of the waves that double the cell, at q = (1/2, 0, 1/2), is 52 cm⁻¹, with 55% of its kinetic energy on Y, 28% on Ir (28% on Ir2) and 18% on O (11% on O2).", "A separate calculation of its harmonic spectrum, by frozen waves, found no imaginary mode at its own wavevectors."]}, "run_times": {"this_property": ["Drawing of randomly displaced supercells: 3 s on 4 vCPUs (AMD EPYC).", "r²SCAN single point, 62 runs: from 11 s (100 atoms, 2 k-points) to 36 s (100 atoms, 4 k-points) on 16 vCPUs (AMD EPYC), summing to 19 min.", "r²SCAN single point, 12 runs (60 atoms, 4 k-points): 19 to 29 s each on 4 vCPUs (AMD EPYC), summing to 4.7 min.", "r²SCAN DFPT permittivity and Born charges with their ground state (20 atoms, 54 k-points, further k-points of its own for the field's response): 19 s on 16 vCPUs (AMD EPYC).", "phono3py and FourPhonon, phonon Boltzmann transport with three-phonon scattering and randomly sampled four-phonon processes, after a fit of force constants to given forces (20 atoms, 375 three-phonon q-points): 5.2 min on 16 vCPUs (AMD EPYC).", "Together these used 6.8 vCPU-hours."]}}